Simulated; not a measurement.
{"what": "The passage of one Xe atom from the gas through graphene with a 16-atom hole (four rings, fused as in pyrene) whose 10 rim atoms each carry one F.", "series": ["Gases through graphene with a 16-atom hole (four rings, fused as in pyrene) whose 10 rim atoms each carry one F (the gas changes)", "Xe through openings in graphene (the opening changes)"], "method": "Plane-wave PAW DFT in VASP 6.6.1, with Gaussian smearing of 0.05 eV, and a correction of the energy for the cell's dipole. Structures, and every value that names no other method, are from r²SCAN+rVV10 on a shifted 2×2 k-mesh, at its own lattice constant. Structures, paths and vibrations are on quicker settings (450 eV, coarser grids and softer datasets), and the values under energies are single points at 500 eV. At each minimum and top the next lower total moment was tried too. So was the next higher, if the free guest and the empty sheet have that much, if moments were opposed, or if the gap for turning a spin was under 1.2 eV. Where a low-lying state had two or more unpaired electrons on separate atoms, one start with those opposed was tried as well. The values of HSE06+D3(BJ), rev-vdW-DF2, RPBE+D3(0) are single points at those structures, from r²SCAN+rVV10's lowest spin state and any of another total within 0.4 eV, and not their own minima or saddles. D3 is added by the library dftd3, with no three-body term. Each value under energies includes the change that r²SCAN+rVV10 gave on a shifted 4×4 k-mesh. The periodic cell is neutral, with one guest, and the sheet free-standing, with no substrate or field. Spin is collinear, with no spin–orbit coupling. Energies are static, with no zero-point or thermal terms, except where they say so.", "search": "The learned potential PET-MAD-S 1.6 proposed the structures. It relaxed the gas from 36 random places and turns within the sheet, each at a fixed height and within 3.1 Å of the defect's middle, and from ten above it. From 1 of the lowest of those in which the gas and the sheet stayed whole, it pulled the gas out to both sides, which gave 1 whole way through. r²SCAN+rVV10 followed the lowest from end to end, by our own optimiser: each image was relaxed across the path, with a spring to its proposed place, and the saddles of any highest humps were then converged with no spring. A saddle's order was tested only in the gas's own vibrations. Minima were relaxed in r²SCAN+rVV10 with every atom free and the cell fixed. No way was tried on which the gas comes out in pieces or changes atoms with the sheet, and reactions weren't searched for, so a lower route or minimum may exist.", "lab_check": "This kind missed four of its five marks against measurements, in r²SCAN+rVV10, one of them only for want of two rates. The barriers out of bilayer silica's cage for Ar, Kr and Xe are 1% under, 11% over and 22% over those that we infer from release temperatures on Ru (Zhong et al., Adv. Funct. Mater. 29, 1806583), so their rise from Ar to Xe is 57% too steep. Ten wells on graphene are 19% deeper in all than values scaled from graphite's, and neon's twice as deep. Three wells' heights are within 4%. Of twelve measured limits on rates through perfect sheets, ten are met, and for two we have no rate. We found no measured barrier for a known vacancy, boundary or hole, so those are unchecked.", "known_errors": "The search can miss a lower path or minimum. Eight random cases were searched again, harder and from another seed: seven gave the same within 2 meV, and one a top 16% higher. In cells 1.8 times as large, three cases on graphene and h-BN had tops and wells within 7%. The other functionals are at the main one's lattice constant, so part of their spread is strain. In graphene and h-BN, RPBE gains about 0.8 eV for each Å by which the sheet's bonds lengthen in all, which can be most of a low barrier, and rev-vdW-DF2 a third of that. On the chalcogenides that turns the relaxations' noise into up to 0.01 eV, or all of helium's well. ", "definitions": "Energies count from the free, relaxed gas and the empty sheet, unless they say otherwise. The path runs from above the sheet to below it. A height is that of the gas's centre of mass over the sheet's middle plane, as that lies about the opening. A well is a minimum in which the gas is whole, and none of its atoms lies within 1.2 times their covalent radii's sum of one of the sheet's. A minimum that fails that test counts as bonded, but for a noble gas's. The energy that is simply called the well's is that of the lowest before the path's first hump, or where the faces are alike, of any deeper one after its last, whose mirror image would come first. One within the opening is any between the first and last humps, and can lie outside the sheet. The contacts are the shortest, and the tightest for the atoms' covalent radii, and needn't be whole shells. An element's widening is the mean move, away from the gas and within the sheet's plane, of its atom that is nearest to the gas and any up to 0.3 Å further.", "empty_sheet": {"cell": "C112F10", "lattice_constant_A": 2.456, "faces_are_alike": true, "widest_straight_channel_radius_to_the_nuclei_A": 2.82, "buckling_A": 1.07, "cell_moment_muB": {"HSE06+D3(BJ)": 0.95, "rev-vdW-DF2": 0.0, "RPBE+D3(0)": 0.02}, "about_the_moments": "On so coarse a k-mesh a hybrid can give a sheet with little or no gap a false moment.", "about": "This is the lowest form that was found from starts near the plain cut. One whose atoms have hopped to other sites could be lower.", "largest_move_as_the_opening_relaxed_A": 1.67}, "free_gas": {"moment_muB": 0}, "energies": {"top_over_the_free_gas_eV": {"r²SCAN+rVV10": 0.142, "HSE06+D3(BJ)": 0.185, "rev-vdW-DF2": 0.187, "RPBE+D3(0)": 0.32}, "well_over_the_free_gas_eV": {"r²SCAN+rVV10": -0.16, "HSE06+D3(BJ)": -0.165, "rev-vdW-DF2": -0.139, "RPBE+D3(0)": -0.104}, "top_over_the_well_eV": {"r²SCAN+rVV10": 0.3, "HSE06+D3(BJ)": 0.35, "rev-vdW-DF2": 0.33, "RPBE+D3(0)": 0.42}}, "the_gas's_vibrations_per_cm": {"about": "Harmonic, with the sheet held still, and negative where imaginary. Those under about 100 are within the noise.", "at_the_top": [54, 98], "along_the_path": 21}, "what_zero_point_energy_would_add_to_the_top_eV": 0.009, "rates": {"about": "Passages a second through one opening, from the gas at 1 bar, by harmonic transition-state theory with no tunnelling: the prefactor times exp(−top/kT). The prefactor has the ideal gas's free energy, and its vibrations and zero-point energy, free and at the top, with the sheet held still and soft or imaginary modes taken as at least 50 cm⁻¹. It counts one saddle, however many alike there are, and assumes that the opening is empty, so it's rough, by a factor of ten or more. A method whose rate would exceed that at which the gas arrives at the channel is left out.", "at_25_C": {"the_gas's_entropy_J_per_mol_K": 170, "log10_of_arrivals_per_s": 8.5, "log10_of_the_prefactor_per_s": 5.9, "log10_of_the_rate_per_s": {"r²SCAN+rVV10": 3.5, "HSE06+D3(BJ)": 2.8, "rev-vdW-DF2": 2.8, "RPBE+D3(0)": 0.5}, "spread_in_decades": 3.0}, "at_400_C": {"the_gas's_entropy_J_per_mol_K": 187, "log10_of_arrivals_per_s": 8.3, "log10_of_the_prefactor_per_s": 6.1, "log10_of_the_rate_per_s": {"r²SCAN+rVV10": 5.0, "HSE06+D3(BJ)": 4.7, "rev-vdW-DF2": 4.7, "RPBE+D3(0)": 3.7}, "spread_in_decades": 1.3}}, "well_before_the_top": {"height_A": 2.15, "from_the_axis_A": 0.84, "closest_contacts_A": ["Xe to F 3.38", "Xe to F 3.41", "Xe to F 3.42"], "bader_charge_e": 0.03, "largest_move_of_a_sheet_atom_A": 0.04, "cell_moment_muB": {"HSE06+D3(BJ)": 0.95, "rev-vdW-DF2": 0.0, "RPBE+D3(0)": 0.0}, "about_the_moments": "On so coarse a k-mesh a hybrid can give a sheet with little or no gap a false moment."}, "top_of_the_path": {"height_A": 0.0, "from_the_axis_A": 0.0, "closest_contacts_A": ["Xe to F 3.04", "Xe to F 3.04", "Xe to F 3.04", "Xe to F 3.04"], "bader_charge_e": 0.06, "widening_A": {"F": 0.06}, "cell_moment_muB": {"HSE06+D3(BJ)": 0.93, "rev-vdW-DF2": 0.0, "RPBE+D3(0)": 0.0}, "about_the_moments": "On so coarse a k-mesh a hybrid can give a sheet with little or no gap a false moment.", "energy_of_deforming_the_sheet_alone_eV": 0.06}, "path": {"about": "In r²SCAN+rVV10 on the quicker settings and the coarser mesh, with the smearing's entropy. Here energies count from the first image, in which the gas is already near the sheet, at about -0.06 eV from the free gas. The images include the saddles that were climbed. The others are only roughly relaxed, on springs, and can lie a few per cent over those. Of two humps that mirror each other only one was climbed.", "images_height_A": [4.01, 3.48, 2.96, 2.44, 1.92, 1.41, 0.89, 0.43, 0.0, -0.47, -0.94, -1.43, -1.92, -2.44, -2.96, -3.49, -4.01], "images_eV": [0.0, -0.03, -0.06, -0.09, -0.09, -0.05, 0.04, 0.15, 0.2, 0.15, 0.04, -0.05, -0.09, -0.09, -0.06, -0.03, 0.0], "images_cell_moment_muB": [0.2, 0.2, 0.2, 0.2, 0.2, 0.2, 0.2, 0.2, 0.4, 0.2, 0.2, 0.2, 0.2, 0.2, 0.2, 0.2, 0.2], "saddles": [{"height_A": 0.0, "eV": 0.2}]}, "structures": {"about": "Cartesian positions in Å, from r²SCAN+rVV10, of the guest and then of 30 of the sheet's atoms about its way.", "cell": [[19.648, 0.0, 0.0], [-9.824, 17.016, 0.0], [0.0, 0.0, 14.0]], "empty": ["C -3.05 4.62 0.23", "C -1.84 4.01 0.53", "C 1.84 -4.02 -0.53", "C -0.60 4.66 0.37", "C 0.64 4.01 0.43", "C 4.38 -2.53 0.04", "C 4.40 0.42 -0.53", "C 3.15 2.56 -0.45", "C 4.34 1.81 -0.38", "C 1.83 4.61 0.08", "C 3.08 3.89 -0.09", "C -5.53 0.34 0.24", "C -4.40 -0.41 0.53", "C -3.08 -3.89 0.08", "C -1.83 -4.61 -0.08", "C -4.34 -1.81 0.37", "C -3.15 -2.56 0.44", "C -4.38 2.53 -0.05", "C -0.64 -4.01 -0.44", "C 0.60 -4.66 -0.37", "F -0.66 -2.74 -0.89", "F -2.04 -1.94 0.89", "F -3.31 0.21 1.01", "F -3.34 1.93 -0.65", "F -1.84 2.76 1.00", "F 0.66 2.74 0.88", "F 2.05 1.94 -0.90", "F 3.31 -0.21 -1.01", "F 3.34 -1.93 0.64", "F 1.84 -2.76 -1.01"], "well_before_the_top": ["Xe 0.73 -0.41 2.17", "C -3.05 4.62 0.23", "C -1.84 4.02 0.53", "C 1.84 -4.01 -0.51", "C -0.60 4.66 0.37", "C 0.64 4.01 0.44", "C 4.39 -2.53 0.04", "C 4.39 0.41 -0.52", "C 3.15 2.56 -0.43", "C 4.34 1.81 -0.36", "C 1.83 4.61 0.09", "C 3.08 3.89 -0.07", "C -5.53 0.33 0.24", "C -4.40 -0.42 0.54", "C -3.08 -3.89 0.10", "C -1.83 -4.61 -0.06", "C -4.34 -1.81 0.38", "C -3.15 -2.56 0.46", "C -4.38 2.53 -0.05", "C -0.64 -4.00 -0.41", "C 0.60 -4.66 -0.35", "F -0.66 -2.73 -0.85", "F -2.05 -1.95 0.92", "F -3.31 0.21 1.02", "F -3.33 1.92 -0.64", "F -1.83 2.76 1.01", "F 0.66 2.75 0.90", "F 2.04 1.94 -0.87", "F 3.30 -0.21 -0.99", "F 3.35 -1.93 0.66", "F 1.83 -2.75 -0.99"], "top_of_the_path": ["Xe 0.00 0.00 0.00", "C -3.04 4.62 0.30", "C -1.82 4.03 0.60", "C 1.82 -4.03 -0.60", "C -0.59 4.68 0.41", "C 0.66 4.04 0.48", "C 4.37 -2.52 -0.06", "C 4.40 0.44 -0.60", "C 3.16 2.59 -0.48", "C 4.35 1.83 -0.41", "C 1.84 4.63 0.08", "C 3.09 3.91 -0.08", "C -5.53 0.32 0.30", "C -4.40 -0.44 0.60", "C -3.09 -3.91 0.08", "C -1.84 -4.63 -0.08", "C -4.35 -1.83 0.41", "C -3.16 -2.59 0.48", "C -4.37 2.52 0.06", "C -0.66 -4.04 -0.48", "C 0.59 -4.68 -0.41", "F -0.72 -2.79 -0.97", "F -2.06 -2.02 0.97", "F -3.32 0.17 1.12", "F -3.31 1.91 -0.51", "F -1.81 2.79 1.12", "F 0.72 2.79 0.97", "F 2.06 2.02 -0.97", "F 3.32 -0.17 -1.12", "F 3.31 -1.91 0.51", "F 1.81 -2.79 -1.12"]}, "run_times": ["r²SCAN+rVV10 relaxations of the perfect sheet's unit in VASP, at eight lattice constants (2 atoms): 292 s on 8 vCPUs (AMD EPYC).", "starting structures, relaxed by the learned potential PET-MAD-S 1.6, 2 runs (122 atoms): 149 to 703 s each on 4 vCPUs (AMD EPYC).", "r²SCAN+rVV10 relaxation in VASP, with any trials of other spin states, 11 runs (122 to 123 atoms): 2,930 to 25,558 s each on 16 vCPUs (AMD EPYC, Intel Xeon).", "a search for resting places and paths, by the learned potential PET-MAD-S 1.6 (123 atoms): 336 s on 8 vCPUs (AMD EPYC).", "r²SCAN+rVV10 relaxation of one image across its path, in VASP, 17 runs (123 atoms): 898 to 2,655 s each on 16 vCPUs (AMD EPYC, Intel Xeon).", "r²SCAN+rVV10 search for a saddle in VASP, with the guest's vibrations and any trials of other spin states there (123 atoms): 8,101 s on 16 vCPUs (AMD EPYC).", "single points in VASP, with any trials of other spin states, by r²SCAN+rVV10, rev-vdW-DF2, RPBE+D3(0), 3 runs (122 to 123 atoms): 28,747 to 39,121 s each on 16 vCPUs (AMD EPYC, Intel Xeon).", "single points in VASP, with any trials of other spin states, by r²SCAN+rVV10, HSE06+D3(BJ), 3 runs (122 to 123 atoms): 32,765 to 36,270 s each on 32 vCPUs (AMD EPYC).", "single points in VASP, with any trials of other spin states, by r²SCAN+rVV10 (122 atoms): 9,442 s on 16 vCPUs (Intel Xeon).", "single points in VASP, with any trials of other spin states, by r²SCAN+rVV10, rev-vdW-DF2, RPBE+D3(0) (1 atoms): 345 s on 8 vCPUs (Intel Xeon).", "single points in VASP, with any trials of other spin states, by r²SCAN+rVV10, HSE06+D3(BJ) (1 atoms): 162 s on 8 vCPUs (AMD EPYC).", "single points in VASP, with any trials of other spin states, by r²SCAN+rVV10 (1 atoms): 55 s on 8 vCPUs (AMD EPYC)."]}